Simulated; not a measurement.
{"formula": "Lu2Co(SO4)2(TeO3)2", "space_group": "P-1", "property": "Bader charges", "method": {"name": "r²SCAN+U (U = 2.3 eV on Co), with Bader's analysis of the density", "program": "our DFT code", "known_error": "In our tests on over 100 crystals, our DFT code's and VASP's mean charges of an element differed by 0.01 e in the median, and by about 0.3 e at most, in perchlorates, where our DFT code's match a calculation with all the electrons."}, "notes": ["Sites are numbered by element in the order of the structure's list, and are given only where an element's atoms differ by 0.05 e or more.", "A Bader charge is not an oxidation state: in a salt it's usually smaller, and in an alloy it also counts how the atoms share the space.", "Our own script averages the atoms' charges, and gives any maximum of the density on a bond between two like atoms of a non-metal or metalloid to those atoms.", "The values leave out spin–orbit coupling.", "The remaining notes are on the crystal's structure and ground state.", "In our tests on oxides, the gap in r²SCAN with a U missed measured ones by 0.5 eV on average, and was about as often too wide as too narrow.", "r²SCAN+U can choose the wrong magnetic order, or give one to a crystal that really has none."], "caution": "The crystal's structure or ground state is in some doubt; see the notes after the results.", "structure": {"cell": {"a": 5.41, "b": 8.063, "c": 8.006, "alpha": 112.52, "beta": 107, "gamma": 96.84}, "sites": [["Lu", "2i", 0.3363, 0.2677, 0.4703], ["Co", "1a", 0, 0, 0], ["Te", "2i", 0.3684, 0.7317, 0.8492], ["S", "2i", 0.0865, 0.7853, 0.2765], ["O", "2i", 0.037, 0.2179, 0.9159], ["O", "2i", 0.052, 0.7984, 0.7609], ["O", "2i", 0.1227, 0.3115, 0.6833], ["O", "2i", 0.2075, 0.9775, 0.4299], ["O", "2i", 0.2997, 0.6856, 0.2745], ["O", "2i", 0.3697, 0.5707, 0.6063], ["O", "2i", 0.4014, 0.083, 0.166]], "relaxed_in": "r²SCAN+U (U = 2.3 eV on Co)", "starting_structure": "a calculated one from the Materials Project"}, "values": {"mean_charges_e": {"Lu": 2.32, "Co": 1.45, "Te": 2.41, "S": 4.11, "O": -1.37}, "charges_of_unlike_sites_e": {"O1": -1.43, "O2": -1.28, "O3": -1.44, "O4": -1.44, "O5": -1.43, "O6": -1.29, "O7": -1.27}, "mean_basin_volumes_Å3": {"Lu": 11.8, "Co": 8.9, "Te": 20.6, "S": 3.5, "O": 15.4}}, "ground_state": {"method": "r²SCAN+U", "program": "our DFT code", "energy_above_hull_meV_per_atom": 0, "magnetic_order": "ferromagnetic", "kind_of_order_is_decided_in_this_method": false}, "notes_on_the_results": {"notes": ["The remaining notes are on the crystal's structure and ground state.", "The magnetic order is undecided, since the lowest states are too close to rank with confidence.", "The gap depends on the order: in r²SCAN+U and on the same k-points, another state, with opposed spins and no net moment, has a gap that is 0.11 eV wider."]}, "run_times": {"this_property": ["Our DFT code, r²SCAN+U single point with Bader charges (21 atoms, 160 k-points, spin-polarised): 1.7 min on 16 vCPUs (AMD EPYC)."]}}